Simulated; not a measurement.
{"formula": "BaF2", "space_group": "Fm-3m", "property": "thermal expansion", "method": {"name": "the quasi-harmonic approximation to first order (Grüneisen's relation), by finite displacements in r²SCAN", "program": "The DFT code for the forces and stresses, with our own scripts for the phonons and their sums", "known_error": "In our test of r²SCAN on 31 insulators without moments, mostly simple and all bonded in three dimensions, the mean coefficient near 300 K was typically 9% from the measured one, and nine in ten were within 20%."}, "notes": ["The phonons are frozen waves at 5 special wavevectors, in supercells of up to 12 atoms, with the crystal pulled and pushed by up to 0.8%.", "The modes and the stiffness are kept as at 0 K, so above 300 K a real crystal's coefficient usually rises further than these do.", "The full quasi-harmonic approximation, which lets the crystal soften as it swells, tends to overshoot in insulators. Here the full approximation takes each frequency as a straight line in the strain. In our test on seven cubic crystals, a fifth to a third of its rise over the first-order value came from that simplification.", "In our test, a finer set of wavevectors typically moved the Grüneisen parameter of a group of modes by under 0.1, but by up to 0.4, and its mean frequency by up to 6%.", "The listed modes are at the volume of 0 K, and their Grüneisen parameters are for pressure from all sides. A single mode's is less sure than a group's, above all at a low frequency.", "Left out are defects, melting and other changes of phase, and any anharmonicity beyond the modes' shift with strain.", "A mean coefficient is over the directions, and at one temperature unless a range is named. The bulk moduli are Reuss's bound. Those at 0 and 300 K are the static lattice's at those temperatures' volumes, so they have only the softening that comes from swelling. The modes are grouped by frequency, and their Grüneisen parameters are weighted by heat capacity. Those, the thermal pressures and any compliances are at the volume of 0 K with zero-point motion, and the mean coefficient is the thermal pressure over three times the modulus there.", "Wavevectors q are in the reciprocal axes of the conventional cell.", "The remaining notes are on the crystal's structure and ground state.", "The gap of a halide in r²SCAN is typically 25 to 35% too narrow, by our tests."], "caution": "Some of these results are doubtful; see the notes after them.", "values": {"mean_linear_expansion_at_300_K_1e-6_per_K": 18.0, "mean_linear_expansion_by_temperature_1e-6_per_K": {"100 K": 11.0, "200 K": 16.5, "300 K": 18.0, "400 K": 18.6, "500 K": 18.8, "700 K": 19.1, "1000 K": 19.2, "1300 K": null}, "mean_linear_expansion_from_300_to_1000_K_1e-6_per_K": 18.9, "fully_quasi_harmonic_expansion_at_300_K_1e-6_per_K": 19.9, "mean_gruneisen_parameter_at_300_K": 1.65, "mean_frequency_by_third_of_the_modes_cm-1": {"lowest": 96, "middle": 185, "highest": 256}, "gruneisen_parameter_by_third_of_the_modes": {"lowest": 1.0, "middle": 2.4, "highest": 1.5}, "part_of_mean_expansion_by_third_of_the_modes_1e-6_per_K": {"lowest": 4.0, "middle": 8.8, "highest": 5.2}, "thermal_pressure_at_300_K_MPa_per_K": 3.2, "zero_point_swelling_percent_of_volume": 0.78, "volume_at_300_K_Å3_per_atom": 20.17, "density_at_300_K_g_per_cm3": 4.81, "static_bulk_modulus_GPa": 61, "bulk_modulus_at_0_K_GPa": 59, "bulk_modulus_at_300_K_GPa": 57, "heat_capacity_at_constant_pressure_at_300_K_J_per_K_mol_atoms": 23.9, "specific_heat_at_300_K_J_per_g_K": 0.409, "calculated_wavevectors": [{"at": "q = (1/4, 1/4, 1/4)", "percent_of_zone": 12.5, "modes_as_cm-1_and_gruneisen_parameter": [[47, -0.1], [47, -0.1], [97, 1.8], [188, 2.57], [188, 2.57], [227, 1.59], [231, 1.73], [231, 1.73], [317, 1.19]]}, {"at": "q = (1/2, 0, 0)", "percent_of_zone": 12.5, "modes_as_cm-1_and_gruneisen_parameter": [[60, 0.8], [60, 0.8], [107, 1.3], [179, 2.72], [179, 2.72], [202, 2.01], [235, 1.65], [235, 1.65], [328, 1.17]]}, {"at": "q = (3/4, 1/4, 1/4)", "percent_of_zone": 37.5, "modes_as_cm-1_and_gruneisen_parameter": [[80, 0.6], [99, 1.0], [137, 1.8], [173, 2.37], [184, 2.38], [186, 2.48], [224, 1.8], [235, 1.5], [304, 1.25]]}, {"at": "q = (1/2, 1/2, 0)", "percent_of_zone": 25.0, "modes_as_cm-1_and_gruneisen_parameter": [[70, 0.3], [94, 1.2], [126, 1.7], [174, 2.74], [197, 1.97], [206, 2.19], [210, 1.99], [241, 1.41], [301, 1.27]]}, {"at": "W", "percent_of_zone": 12.5, "modes_as_cm-1_and_gruneisen_parameter": [[97, 1.3], [127, 1.2], [127, 1.2], [153, 2.9], [170, 2.76], [205, 2.04], [205, 2.04], [244, 1.46], [300, 1.27]]}]}, "measured": ["The measured bulk modulus is 58.1 GPa, at 298 K, by ultrasonic pulse superposition, on a single crystal (Jones, thesis, 1976).", "The measured heat capacity is 23.73 J/(K·mol of atoms), at 298.15 K (quoted by the CRC Handbook of Chemistry and Physics, 2000).", "Measured: Grüneisen parameter 1.57 (high-temperature value, thermal expansion).", "Measured: Grüneisen parameter 1.806 (fluorite, single crystal, 298 K).", "Measured: bulk modulus 58.38 GPa (fluorite, single crystal, 298 K, adiabatic, from single-crystal constants, ultrasonic pulse).", "Measured: bulk modulus 57 GPa (cubic, 293 K, polycrystal average from single-crystal data).", "Measured: bulk modulus 56.82 GPa (298 K, isothermal).", "Measured: density 4.89 g/cm³ (undoped).", "Measured: density 4.89 g/cm³ (printed as specific gravity).", "Measured: heat capacity 70.5 J/(mol K) (cubic, 274 K).", "Measured: heat capacity 71.1 J/(mol K), or 23.7 J/(K·mol of atoms) (300.7 K).", "Measured: heat capacity 71.21 J/(mol K), or 23.74 J/(K·mol of atoms) (fluorite, 298 K).", "Measured: volume 19.86 Å³/atom (diffraction)."], "structure": {"cell": {"a": 6.194}, "sites": [["Ba", "4a", 0, 0, 0], ["F", "8c", 0.25, 0.25, 0.25]], "relaxed_in": "r²SCAN", "starting_structure": "a measured one from the Crystallography Open Database"}, "ground_state": {"method": "r²SCAN", "program": "dft", "energy_above_hull_meV_per_atom": 0, "magnetic_order": "none"}, "notes_on_the_results": {"notes": ["The wavevectors were chosen by the learned potentials PET-OMAD and PET-MAD, which give 21.8 and 17.6 × 10⁻⁶/K for the mean coefficient at 300 K, on structures that the potentials relaxed and DFT didn't. In our tests such a set typically missed a denser one's mean coefficient by 1%, and one time in ten by 4%.", "By 1300 K its mean length has changed by over 1.7%, beyond which this first-order theory isn't trusted. At face value, and if the crystal stays solid, its mean coefficient is 19.3 × 10⁻⁶/K at 1300 K, which isn't counted as a result.", "Modes with a negative Grüneisen parameter cancel under 1% of what the rest adds to the mean coefficient.", "In DFT the crystal has no imaginary mode at the wavevectors that were calculated for these numbers, near the volume that zero-point motion gives it. It is stable throughout the zone in the learned potentials PET-OMAD, PET-MAD and PET-OMat, on structures that the potentials relaxed and DFT didn't.", "A separate calculation of its harmonic spectrum, by frozen waves, found no imaginary mode at its own wavevectors."]}, "run_times": {"this_property": ["The learned potential PET-OMAD, relaxation, and quasi-harmonic phonons in supercells (3-atom unit cell): 31 s on 4 vCPUs (AMD EPYC).", "The learned potential PET-MAD, relaxation, and quasi-harmonic phonons in supercells (3-atom unit cell): 35 s on 4 vCPUs (AMD EPYC).", "The learned potential PET-OMat, relaxation, and quasi-harmonic phonons in supercells (3-atom unit cell): 34 s on 4 vCPUs (AMD EPYC).", "r²SCAN single point, 24 runs: from 4 s (3 atoms, 7×7×7 k-mesh) to 29 s (12 atoms, 48 k-points, 526 eV cutoff) on 4 vCPUs (Intel Xeon), summing to 6.1 min.", "Together these used 31 vCPU-minutes."]}}